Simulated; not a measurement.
{"formula": "La2GdO3", "space_group": "P-3m1", "property": "band gap", "method": {"name": "HSE06, without phonons or spin–orbit coupling", "program": "dft", "known_error": "In our tests HSE06 left no gap in two magnets that are measured to have one of about 1 eV or more."}, "notes": ["The calculation keeps the crystal's symmetry, so it could miss a gap that needs orbitals or charges to order, or atoms to pair.", "The remaining notes are on the crystal's structure and ground state.", "Without a U, r²SCAN can turn an insulating oxide or halide with moments into a metal.", "r²SCAN can choose the wrong magnetic order in a metal."], "caution": "The crystal's structure or ground state is in some doubt; see the notes after the results.", "values": {"band_gap_eV": 0.0}, "structure": {"cell": {"a": 3.553, "c": 8.895}, "sites": [["La", "2d", "1/3", "2/3", 0.3307], ["Gd", "1a", 0, 0, 0], ["O", "1b", 0, 0, 0.5], ["O", "2d", "1/3", "2/3", 0.861]], "relaxed_in": "r²SCAN", "starting_structure": "a calculated one from the Open Quantum Materials Database"}, "ground_state": {"method": "r²SCAN", "program": "dft", "energy_above_hull_meV_per_atom": 41, "band_gap_eV": 0.0, "magnetic_order": "antiferromagnetic"}, "notes_on_the_results": {"notes": ["The remaining notes are on the crystal's structure and ground state.", "A non-collinear magnetic order, of which none was calculated, is likely to be lower."]}, "run_times": {"this_property": ["HSE06 single point with band energies, 2 runs (12 atoms, 72 k-points, bands at 11 k-points, spin-polarised): 5.5 to 8.0 min each on 16 vCPUs (AMD EPYC).", "PBEsol+U single point, 2 runs (12 atoms, 18 k-points, spin-polarised): 8 to 18 s each on 4 vCPUs (Intel Xeon).", "PBEsol+U search for the lowest filling of the orbitals (12 atoms, 18 k-points, spin-polarised, light settings): 12 s on 4 vCPUs (Intel Xeon).", "Together these used 3.6 vCPU-hours."]}}